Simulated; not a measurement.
{"formula": "NaCuAl2Se4", "space_group": "I-42m", "property": "spin–orbit splittings at the band edges", "method": {"name": "r²SCAN with spin–orbit coupling", "program": "dft", "known_error": "In our tests on 11 semiconductors with no atom heavier than tellurium, r²SCAN's split-off energies were typically 5% under the measured ones (in Carrier and Wei, arXiv:cond-mat/0403409), while its gaps are usually too narrow, and its spin splittings have had only one test against measurement (Sakano et al., arXiv:1205.3005)."}, "notes": ["The bands, and so the gap, were made self-consistent with spin–orbit coupling, with no atom moved.", "The remaining notes are on the crystal's structure and ground state.", "r²SCAN puts Cu's and Ag's filled d levels too high, so such a compound's gap is typically 0.6 to 1.1 eV too narrow, and can close."], "values": {"r²SCAN_gap_without_the_coupling_eV": 1.55, "r²SCAN_gap_with_the_coupling_eV": 1.51, "valence_top_at": "Γ", "conduction_bottom_at": "Γ", "valence_spin_splitting_meV": 0, "valence_spin_splitting_coefficient_α_eV_Å": 0.08, "conduction_spin_splitting_meV": 0, "conduction_spin_splitting_coefficient_α_eV_Å": 0.06}, "structure": {"cell": {"a": 5.575, "c": 12.253}, "sites": [["Na", "2a", 0, 0, 0], ["Cu", "2b", 0, 0, 0.5], ["Al", "4d", 0, 0.5, 0.25], ["Se", "8i", 0.2295, 0.2295, 0.3638]], "relaxed_in": "r²SCAN", "starting_structure": "a calculated one from the Alexandria database"}, "ground_state": {"method": "r²SCAN", "program": "dft", "energy_above_hull_meV_per_atom": 77, "magnetic_order": "none"}, "notes_on_the_results": {"notes": ["Without the coupling, neither edge is a threefold level that lies clear of the other bands, so no split-off energy is given.", "Spins at the valence edge: the band's two branches lie within 1 meV of each other. Near Γ they part by 2αk, with a linear coefficient α of 0.08 eV Å across [0 0 1] and next to nothing along it. The two branches carry next to no spin.", "Spins at the conduction edge: the band's two branches lie within 1 meV of each other. Near Γ they part by 2αk, with a linear coefficient α of 0.06 eV Å across [0 0 1] and next to nothing along it. The spins turn the opposite way to k as k goes round the point, in Dresselhaus's pattern. Their component along any one axis makes up at most 50% of their squared length, with each direction of k weighted by its splitting squared. Rashba's pattern makes up 0% of the spins' squared length, with the same weights."]}, "run_times": {"this_property": ["r²SCAN+SOC single point with band energies (8 atoms, 75 k-points, with a search for the band edges over many further k-points): 25 s on 16 vCPUs (Intel Xeon)."]}}